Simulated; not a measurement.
{"fragment": "cyclo[C(CH3)CH2CH2CH2CH2]", "formula": "C6H11", "face": "Rh(211)", "about": "Part of a network of reactions for the thermal atomic layer deposition of Rh on itself. The slab was cut from the crystal at rev-vdW-DF2's lattice (a = 3.811 Å), and is 8.4 Å thick, with its lowest 50% of atoms held. It has (111) terraces three atoms wide, between (100) steps. In rev-vdW-DF2's tests of this slab with Cl, CO and an adatom, a finer k-mesh than the energies' moved an energy of adsorption by up to 0.02 eV (1.3%), a wider cell (where the site was the same) by 0.006 eV (0.4%), and more held layers by 0.03 eV (1.7%), where the percentages are of those energies' mean size. The clean slab has no moment in rev-vdW-DF2, but r²SCAN+rVV10 has a magnetic state that is 2 meV an atom lower, which isn't used.", "method": "Plane-wave PAW DFT. rev-vdW-DF2 made the structures and vibrations, from starts that learned potentials proposed, and r²SCAN+rVV10, optB88-vdW and RPBE are single points on those structures. optB88-vdW is close kin to rev-vdW-DF2, so their agreement shows little, and RPBE has no dispersion, so it binds large fragments too weakly. A star marks what is adsorbed. Each fragment is alone in its cell on a clean face, where a film that grows is crowded and rough. Energies are electronic, with no zero-point energy unless they say so. The slab is Rh72, with its lowest 36 atoms held, in a cell of 1.07 nm² by 25 Å, with a dipole correction. Its k-mesh is 2×2 shifted for structures and 3×3 for energies, which are extrapolated from a Gaussian smearing of 0.2 eV. Each energy had a search for lower electronic states. rev-vdW-DF2's also tested for a magnet, and the other methods have spin only where it found one. Free molecules and solids were relaxed in rev-vdW-DF2 too, in cells and meshes of their own, and each method has one cutoff for them and the slab. Atoms count as bonded within 1.22 times the sum of their covalent radii plus 0.1 Å, and hollows of different stacking aren't told apart. Wavenumbers are with the slab held still, so by the reduced mass the stretch of a bond to one of its atoms is too low, by up to about half where that atom is much the lighter.", "search": "The learned potential PET-MAD relaxed 112 starts, which were made by docking it at random sites. It then tried 96 changes to the lowest. Another learned potential relaxed 144 more starts. DFT relaxed 5 of the proposed structures.", "known_errors": ["Against 9 binding energies of H, O and small molecules on Ru, Rh and Ir, derived from measurements, the mean absolute error was 0.33 eV (29% of the mean size) in rev-vdW-DF2, 0.49 (43%) in r²SCAN+rVV10, 0.33 (29%) in optB88-vdW and 0.29 (25%) in RPBE. In rev-vdW-DF2, all of them were too strong. RPBE's error is mostly that of NH₃ and two alkanes, which it binds too weakly or not at all. In rev-vdW-DF2, 7 differences between them of over 0.2 eV (0.61 on average) were 25% off, and 100% had the right sign. So rev-vdW-DF2 missed our pass mark (0.2 eV and 25%, with differences under 50% off and 85% right in sign). Trends between faces are barely tested. No measured case had a halogen, a precursor or a large ligand, or was on Mo or a compound.", "A random 75 early fragments were searched again, about three times as hard and from another seed. In rev-vdW-DF2 that found a state over 0.1 eV lower (3% of a mean formation energy) in 6 of them, by at most 0.8 eV. The larger ones among them had had about 50 to 65 starts on PET-MAD, where later ones have 112."], "first_starts_that_became_something_else_on_PET-MAD": {"cyclo[C(CH3)CH2CH2CH2CH]* + H*": 4}, "formation_energy_eV": {"reaction": "6 CH4(g) → cyclo[C(CH3)CH2CH2CH2CH2]* + 6.5 H2(g)", "rev-vdW-DF2": 3.44, "r²SCAN+rVV10": 3.74, "optB88-vdW": 3.47, "RPBE": 5.63, "range": "2.19 eV, 54% of their mean size (0.30 eV without RPBE)", "signs": "agree"}, "in_rev-vdW-DF2": {"bonded": "C to 1 Rh (×2); H to 1 Rh", "bonds_to_the_slab_Å": {"C5–Rh(s)": [2.11], "C6–Rh(s)": [2.33], "H8–Rh(s)": [1.84]}, "own_bonds_Å": {"C1–C5": 1.51, "C5–C6": 1.49, "C6–H8": 1.25, "C6–C9": 1.53, "C9–C12": 1.54, "C5–C15": 1.52, "C12–C15": 1.53}, "bader_charge_e": 0.03, "bader_charges_e": {"C1": 0.02, "C5": -0.07, "C6": -0.06, "C9": 0.05, "C12": 0.03, "C15": 0.01}, "work_function_eV": {"clean": 5.15, "with_it": 4.18}, "d_band_centre_of_the_bonded_atoms_when_clean_eV": -1.59, "largest_move_of_a_slab_atom_Å": 0.16, "wavenumbers_cm-1": "42 59 62 129 171 193 230 254 300 325 437 552 580 702 780 819 838 885 895 961 969 981 1012 1074 1089 1107 1171 1188 1200 1220 1270 1292 1302 1350 1414 1417 1419 1423 1429 1436 1550 2529 2879 2885 2894 2930 2962 2982 2985 3000 3003", "poses_and_their_eV_above_it_on_the_structures_mesh": [["C to 1 Rh (×2); H to 1 Rh", 0.0], ["C to 1 Rh (×2); H to 1 Rh (×2)", 0.03], ["C to 1 Rh", 0.05], ["C to 1 Rh", 0.09]], "structure_Å": "C1 0.00 0.00 2.63; H2 0.38 -0.97 2.26; H3 0.01 -0.03 3.73; H4 -1.04 0.10 2.30; C5 0.86 1.15 2.14; C6 0.37 2.55 2.31; H7 -0.58 2.63 2.85; H8 0.00 3.08 1.24; C9 1.54 3.40 2.82; H10 1.43 3.48 3.92; H11 1.55 4.42 2.41; C12 2.79 2.59 2.46; H13 3.64 2.81 3.12; H14 3.11 2.84 1.43; C15 2.33 1.14 2.53; H16 2.41 0.73 3.56; H17 2.99 0.44 1.94; Rh(s) 0.50 1.70 0.14"}, "run_times": ["a search for a fragment's poses with the learned potential PET-MAD (89 atoms): 995 s on 16 vCPUs (Intel Xeon).", "relaxations with a learned potential, and not DFT (89 atoms): 17 s on one shared H100.", "rev-vdW-DF2 relaxation of a slab, 6 runs (72 to 89 atoms): 34 to 1,016 s each on 16 vCPUs (AMD EPYC, Intel Xeon).", "rev-vdW-DF2 single point on a slab, with a search for lower electronic states, 3 runs (72 to 89 atoms): 25 to 372 s each on 16 vCPUs (AMD EPYC).", "r²SCAN+rVV10 single point on a slab, with a search for lower electronic states, 2 runs (72 to 89 atoms): 122 to 161 s each on 16 vCPUs (AMD EPYC).", "optB88-vdW single point on a slab, with a search for lower electronic states, 2 runs (72 to 89 atoms): 38 to 51 s each on 16 vCPUs (AMD EPYC).", "RPBE single point on a slab, with a search for lower electronic states, 2 runs (72 to 89 atoms): 29 to 91 s each on 16 vCPUs (AMD EPYC, Intel Xeon).", "rev-vdW-DF2 force constants of an adsorbate by finite differences in the DFT code, 3 runs (89 atoms): 508 to 967 s each on 16 vCPUs (AMD EPYC)."]}